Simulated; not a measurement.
{"formula": "LaPS4", "space_group": "I4_1/acd", "property": "point defect", "of": {"defect": "F on S's site", "site": ["S", "32g", 0.095, 0.112, 0.0018]}, "method": {"name": "HSE06 supercell at one k-point, with the atoms held where r²SCAN+rVV10 left them after a search in PBEsol, and corrected for its size", "program": "VASP 6.6.1, with our DFT code for the band gap and the permittivities, and pydefect 0.10.1 for the correction", "known_error": "Twenty donors' levels were 0.13 eV from measured ones on average, but the eight deeper than 0.1 eV were 0.3 off and the worst 1.2."}, "notes": ["Only the nearest neighbours are listed, so longer bonds may be left out.", "The remaining notes are on the crystal's structure and ground state.", "The gap in r²SCAN+rVV10 is typically 20 to 30% too narrow, by our tests."], "caution": "Some of these results are doubtful; see the notes after them.", "structure": {"origin_choice": 2, "cell": {"a": 11.003, "c": 19.516}, "sites": [["La", "8a", 0, 0.25, 0.375], ["La", "8b", 0, 0.25, 0.125], ["P", "16e", 0.0363, 0, 0.25], ["S", "32g", 0.0703, 0.0017, 0.8356], ["S", "32g", 0.095, 0.112, 0.0018]], "relaxed_in": "r²SCAN+rVV10", "starting_structure": "a calculated one from the Materials Project"}, "values": {"host_band_gap_eV": 3.54, "stable_charges": [1, -1], "transition_levels": [{"charges": "+1/-1", "above_valence_band_eV": 1.94, "below_conduction_band_eV": 1.59}]}, "ground_state": {"method": "r²SCAN+rVV10", "program": "our DFT code", "energy_above_hull_meV_per_atom": 0, "magnetic_order": "none"}, "notes_on_the_results": {"notes": ["Charges from +1 to −1 were calculated, in a supercell of 48 atoms whose images lie 11.0 Å apart. There, at one mean-value k-point, away from Γ, VASP relaxed ten defect structures with PBEsol, and then, with r²SCAN+rVV10, the best at each charge that the defect held. A relaxation stops, often at its first step in the second functional, once it is predicted to gain under 4 meV more in the first or 8 meV in the second, and that gain is counted. One that runs out of steps may have up to 50 meV left. The size correction (after Kumagai and Oba) uses a static permittivity of 9.0 to 10.7 by axis. Of two sites it is on the one that is lowest at a charge of +1, by 0.09 eV in PBEsol. Its other charges were started only there, and on another site its levels may differ.", "VASP then ran HSE06 on three of the defect's structures and on the perfect cell, with the atoms held. Those are the states that were stable in r²SCAN or might become so, and the hybrid hasn't tested any other charge. The valence-band top is the perfect cell's highest level, moved by r²SCAN's step from its k-point to the true top, and the gap of 3.5 eV is HSE06's by our DFT code.", "As the Fermi level rises through the gap, the defect's charge goes from +1 to −1. (+1/−1) lies 1.94 eV above the valence-band top and 1.59 eV below the conduction-band bottom. It takes more than one electron at once (negative U), and there the charge 0 lies 0.21 eV higher.", "Counting from the valence-band top, the study from r²SCAN+rVV10's energies, in the same gap, has (+1/−1) at 1.81 eV.", "At a charge of +1, it has 1 P at 1.62 Å, where S had 1 P at 2.04 Å, and lies 0.5 Å off the site. At a charge of −1, it has 2 La at 2.38 Å and 1 P at 2.73 Å, where S had 1 P at 2.04 Å, and lies 1.1 Å off the site.", "Much of the conduction-band bottom lies on La, whose 4f levels r²SCAN+rVV10 misplaces, so the defect's levels are less sure than usual.", "HSE06 often makes so wide a gap too narrow, by a few tenths of an eV or, in the widest, by over 2 eV, so levels may lie further from one edge or both than is given, and one just inside the true gap may be missed.", "The remaining notes are on the crystal's structure and ground state.", "Learned potentials relaxed some other structures of this formula and put them higher, and DFT didn't calculate them, so one may still be lower."]}, "run_times": {"this_property": ["Our DFT code, r²SCAN single point (48 atoms, 2×2×2 k-mesh): 24 s on 4 vCPUs (AMD EPYC).", "Our DFT code, r²SCAN single point (48 atoms, 32 k-points): 17 s on 16 vCPUs (AMD EPYC).", "Our DFT code, r²SCAN single point with band energies, 4 runs (48 atoms): from 15 s (2×2×2 k-mesh, bands at 11 k-points) to 32 s (2×2×2 k-mesh, bands at 32 k-points) on 16 vCPUs (AMD EPYC), summing to 81 s.", "Our DFT code, HSE06 single point with band energies (48 atoms, 9 k-points, bands at 2 k-points): 6.1 min on 32 vCPUs (AMD EPYC).", "Our DFT code, r²SCAN DFPT Γ-point phonons, permittivity and Born charges with their ground state (48 atoms, 16 k-points, further k-points of its own for the field's response): 2.8 min on 16 vCPUs (AMD EPYC).", "pydefect, finite-size charge corrections, 11 runs: 2 s each on 4 vCPUs (AMD EPYC), summing to 22 s.", "Its runs, timed or not, include those on the perfect crystal, and the semilocal search for the defect's structures."]}}